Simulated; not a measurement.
{"material": "amorphous SiO₂/largely crystalline HfO₂ with an oxide layer of 75% Ga and 25% Be", "family": "dipole layers between amorphous silica and largely crystalline hafnia", "design": {"dopant": "Be", "codopant": "Ga", "share": 75}, "added_cations_1e14_per_cm2": {"Be": 1.81, "Ga": 5.44}, "method": "Learned potentials made this structure. NEP89 quenched the two films, and PET-MAD relaxed them, and then, with every mass set to 25 u, melted the middle of the stack at 5000 K, held it at 3200 K for 4.5 ps, cooled it to 1400 K in 9 ps and then to 100 K, and relaxed it. r²SCAN at 500 eV (PAW, Γ point, dipole correction) then relaxed it for up to 12 steps, towards 0.12 eV/Å. Atoms tagged 0 stayed where the potentials put them, and those tagged 2 moved as one body. The undoped stacks' and crystalline oxides' values were calculated beforehand in the DFT code, with the same PAW files. A threshold shift is the vacuum step of a blank, which is the same stack with a layer of HfO₂, less this stack's.", "check_against_measurements": "This method missed its check: for six elements, differences between mean shifts were 0.32 V off, where 0.25 was allowed and predicting no change gives 0.44. That supports a large change's direction, and not its size. The other quantities are unchecked. No measured shift was compared for Be. No measured shift was compared for Ga.", "limits": "There is no silicon channel, gate metal or fixed charge, and the layer was put at the interface by hand. The potentials have no explicit long-range electrostatics. PET-MAD's energies favour large dipoles more than r²SCAN's do, so it probably exaggerates differences between layers. The slab's free faces can set its gap. The melt's height is fixed by an assumed volume for each oxide, which the added thickness mostly repeats.", "note": "This is one small glass. Its step scatters from glass to glass by 0.6 to 1.2 V, depending on the layer, so only the mean of many is a prediction. A state's shares are as the DFT code divides it among the atoms, and another division would give other shares.", "zero_of_the_shifts": "The blank only adds HfO₂ to HfO₂, which should shift nothing, yet its vacuum step lies 0.26 ± 0.05 V from that of the stack with no layer, for an unknown cause. So the zero of these shifts is unsure by about that much, and those from the blank were mostly more negative than the measured ones.", "threshold_shift_of_all_cells_V": {"mean": 0.163, "standard_error": 0.08, "cells": 128, "mean_from_the_stack_with_no_layer": 0.428}, "r2SCAN": {"vacuum_step_hafnia_less_silica_eV": -1.977, "slab_gap_eV": 4.221, "highest_filled_state_shares": {"O": 0.95, "Si": 0.02, "Hf": 0.01, "Ga": 0.03, "Be": 0.0}, "lowest_empty_state_shares": {"O": 0.41, "Si": 0.0, "Hf": 0.58, "Ga": 0.01, "Be": 0.0}, "threshold_shift_V": 0.287, "largest_force_left_eV_per_angstrom": 0.073, "dopants": {"Be": {"effective_coordination_number": 3.43, "oxygen_bond_angstrom": 1.63, "share_of_its_oxygens_on_Si": 0.25, "share_of_its_oxygens_on_Hf": 0.88}, "Ga": {"effective_coordination_number": 3.78, "oxygen_bond_angstrom": 1.822, "share_of_its_oxygens_on_Si": 0.52, "share_of_its_oxygens_on_Hf": 0.52}}, "Si_O_Si_bridges": 43, "oxygens_on_one_Si": 11, "O_O_bonds": 0}, "structure_from_the_learned_potentials": {"cell_angstrom": [10.5, 10.5, 28.0], "elements": "O O O O O O O O O Si O O Si Si O Si Si Si O O O O O O O Si O O O O O Si O O O O O O O O O O Si Si Si O Si O O O Si O O O Si Si O O Si Si Si O Si O Si Si O O Si O Si Si O Hf O O O O O O O Hf Hf O O O Hf Hf O Hf O O O Hf Hf O Hf O O O Hf O O O O O O Hf O O O O Hf O O Hf O Hf Hf O O O O Hf O Hf O O O O O Hf O Hf Hf O Hf Hf O Hf O Hf O O Ga O O Ga Ga O Be O O Ga O O Ga O O O Ga O Be", "tags": "1001000100101011101011011101100011011110001100100000001011101111101100002221211212211121211222111111121212112122211111221221121112222212212221221111111111111111111", "positions_angstrom": [[2.069, 0.136, 10.433], [7.977, 2.748, 6.783], [0.426, 9.484, 7.365], [2.674, 8.678, 12.494], [2.584, 2.646, 5.655], [4.185, 0.449, 6.116], [9.515, 9.741, 5.178], [1.729, 2.713, 10.02], [2.039, 4.202, 7.681], [7.746, 1.691, 7.978], [0.439, 9.859, 12.042], [6.371, 1.012, 7.521], [2.483, 1.383, 9.445], [0.568, 9.525, 5.738], [7.55, 3.92, 11.951], [5.482, 5.637, 9.395], [10.487, 5.947, 10.501], [9.56, 9.828, 8.153], [5.758, 9.958, 10.336], [1.297, 8.131, 5.241], [1.377, 5.907, 9.614], [4.114, 1.513, 9.725], [8.597, 4.931, 5.541], [8.548, 9.15, 12.241], [7.516, 2.203, 9.459], [1.415, 3.462, 11.453], [0.085, 3.268, 6.153], [9.98, 0.822, 18.072], [6.069, 7.193, 9.344], [8.351, 9.051, 7.397], [9.152, 0.88, 7.983], [5.559, 10.349, 6.774], [2.812, 4.16, 11.933], [10.477, 7.367, 11.332], [2.138, 6.81, 7.417], [3.797, 0.39, 12.15], [9.629, 9.339, 9.712], [5.261, 4.412, 13.259], [0.216, 4.582, 11.358], [9.245, 4.48, 8.125], [2.243, 1.184, 7.807], [7.773, 6.522, 7.492], [9.942, 8.89, 11.239], [4.07, 7.955, 12.114], [9.147, 3.828, 6.617], [1.614, 5.299, 5.358], [3.716, 4.909, 13.062], [8.038, 7.598, 5.156], [1.598, 0.23, 5.405], [6.657, 4.666, 8.752], [1.607, 3.85, 6.163], [4.051, 5.562, 8.675], [10.165, 6.702, 6.521], [6.602, 9.758, 5.634], [4.889, 0.723, 10.902], [1.216, 6.734, 6.082], [0.951, 2.368, 12.516], [8.943, 6.046, 9.921], [5.291, 8.633, 9.475], [2.69, 1.112, 6.238], [6.351, 4.941, 12.15], [5.416, 8.686, 12.812], [8.509, 0.123, 13.088], [4.084, 8.102, 10.469], [2.109, 10.167, 12.093], [8.066, 5.465, 8.673], [5.327, 5.056, 10.868], [8.714, 1.25, 12.017], [8.619, 6.443, 6.119], [5.19, 9.317, 8.006], [2.451, 5.576, 8.429], [8.099, 9.102, 5.785], [5.561, 3.933, 21.027], [4.091, 7.434, 22.414], [2.796, 2.187, 22.79], [4.153, 5.855, 18.731], [5.238, 9.183, 22.84], [6.788, 5.611, 19.171], [7.619, 1.518, 16.609], [8.091, 3.935, 20.837], [4.378, 2.252, 18.729], [6.678, 5.683, 21.318], [1.427, 2.186, 21.315], [1.846, 3.999, 17.207], [0.296, 5.466, 15.638], [8.188, 7.689, 14.557], [1.428, 9.185, 21.312], [0.155, 5.493, 17.602], [10.489, 2.183, 22.841], [3.569, 0.403, 18.778], [4.27, 8.974, 18.857], [2.796, 9.188, 22.787], [2.795, 5.69, 22.788], [4.091, 0.433, 22.417], [8.145, 3.956, 18.751], [1.846, 2.21, 19.14], [3.233, 3.949, 18.658], [7.17, 0.047, 14.072], [2.663, 7.843, 16.751], [0.356, 9.209, 16.202], [5.148, 0.396, 13.855], [2.841, 7.435, 20.83], [1.667, 9.193, 19.128], [5.236, 5.683, 22.84], [1.912, 0.136, 13.826], [8.046, 5.686, 22.794], [7.181, 2.162, 19.12], [5.756, 2.257, 16.988], [0.311, 3.936, 21.028], [6.86, 9.185, 19.215], [0.312, 7.436, 21.027], [10.49, 9.185, 22.84], [9.342, 7.435, 22.42], [8.147, 9.695, 16.614], [9.878, 3.556, 17.8], [5.711, 5.647, 17.462], [9.392, 7.111, 17.154], [2.404, 9.496, 15.635], [4.09, 3.933, 22.418], [8.091, 0.435, 20.835], [9.242, 5.679, 19.078], [8.047, 2.187, 22.795], [8.093, 7.434, 20.836], [0.804, 2.132, 17.42], [1.587, 5.858, 19.057], [6.678, 2.185, 21.32], [2.351, 0.456, 17.091], [5.494, 0.248, 17.745], [3.847, 6.487, 12.696], [2.841, 0.436, 20.831], [5.563, 0.435, 21.028], [9.344, 0.434, 22.418], [0.312, 0.435, 21.024], [1.426, 5.687, 21.314], [2.915, 7.498, 18.676], [5.238, 2.184, 22.844], [6.679, 9.185, 21.317], [7.946, 0.289, 18.401], [5.565, 7.434, 21.027], [9.341, 3.934, 22.421], [8.047, 9.188, 22.793], [8.107, 7.451, 18.713], [2.838, 3.935, 20.833], [10.488, 5.685, 22.842], [1.538, 4.249, 15.262], [9.272, 9.086, 18.974], [4.522, 4.035, 17.041], [0.235, 9.578, 18.036], [9.193, 8.368, 15.817], [9.496, 0.426, 14.372], [5.686, 9.063, 18.123], [5.907, 1.491, 11.899], [7.02, 4.135, 17.095], [7.122, 7.923, 13.17], [4.24, 9.676, 15.061], [6.294, 7.578, 17.442], [7.493, 2.31, 11.221], [3.041, 4.7, 14.495], [6.974, 6.387, 12.337], [0.887, 2.466, 15.383], [0.537, 1.383, 13.936], [5.114, 1.807, 15.187], [7.99, 0.385, 15.604]]}, "structure_after_r2SCAN": {"cell_angstrom": [10.5, 10.5, 28.0], "elements": "O O O O O O O O O Si O O Si Si O Si Si Si O O O O O O O Si O O O O O Si O O O O O O O O O O Si Si Si O Si O O O Si O O O Si Si O O Si Si Si O Si O Si Si O O Si O Si Si O Hf O O O O O O O Hf Hf O O O Hf Hf O Hf O O O Hf Hf O Hf O O O Hf O O O O O O Hf O O O O Hf O O Hf O Hf Hf O O O O Hf O Hf O O O O O Hf O Hf Hf O Hf Hf O Hf O Hf O O Ga O O Ga Ga O Be O O Ga O O Ga O O O Ga O Be", "tags": "1001000100101011101011011101100011011110001100100000001011101111101100002221211212211121211222111111121212112122211111221221121112222212212221221111111111111111111", "positions_angstrom": [[1.994, 0.165, 10.404], [7.977, 2.748, 6.783], [0.426, 9.484, 7.365], [2.604, 8.707, 12.462], [2.584, 2.646, 5.655], [4.185, 0.449, 6.116], [9.515, 9.741, 5.178], [1.71, 2.739, 9.939], [2.039, 4.202, 7.681], [7.746, 1.691, 7.978], [0.376, 9.858, 12.02], [6.371, 1.012, 7.521], [2.456, 1.391, 9.419], [0.568, 9.525, 5.738], [7.503, 3.892, 12.037], [5.474, 5.614, 9.404], [10.483, 5.947, 10.495], [9.56, 9.828, 8.153], [5.765, 9.952, 10.331], [1.297, 8.131, 5.241], [1.375, 5.905, 9.616], [4.086, 1.488, 9.68], [8.597, 4.931, 5.541], [8.476, 9.143, 12.14], [7.511, 2.244, 9.442], [1.394, 3.45, 11.377], [0.085, 3.268, 6.153], [9.873, 0.88, 17.888], [6.032, 7.184, 9.406], [8.351, 9.051, 7.397], [9.152, 0.88, 7.983], [5.559, 10.349, 6.774], [2.806, 4.094, 11.873], [10.465, 7.36, 11.334], [2.138, 6.81, 7.417], [3.754, 0.391, 12.086], [9.618, 9.309, 9.689], [5.189, 4.502, 13.278], [0.208, 4.585, 11.355], [9.245, 4.48, 8.125], [2.243, 1.184, 7.807], [7.773, 6.522, 7.492], [9.906, 8.869, 11.212], [3.98, 7.982, 12.023], [9.147, 3.828, 6.617], [1.614, 5.299, 5.358], [3.643, 4.941, 12.978], [8.038, 7.598, 5.156], [1.598, 0.23, 5.405], [6.657, 4.666, 8.752], [1.607, 3.85, 6.163], [4.051, 5.562, 8.675], [10.165, 6.702, 6.521], [6.602, 9.758, 5.634], [4.87, 0.72, 10.856], [1.216, 6.734, 6.082], [0.91, 2.307, 12.371], [8.935, 6.043, 9.925], [5.269, 8.638, 9.466], [2.69, 1.112, 6.238], [6.305, 4.927, 12.15], [5.329, 8.667, 12.736], [8.43, 0.107, 12.987], [3.985, 8.183, 10.386], [2.045, 10.201, 12.04], [8.066, 5.465, 8.673], [5.307, 4.954, 10.845], [8.683, 1.245, 11.944], [8.619, 6.443, 6.119], [5.19, 9.317, 8.006], [2.451, 5.576, 8.429], [8.099, 9.102, 5.785], [5.451, 4.002, 20.807], [3.982, 7.502, 22.195], [2.686, 2.256, 22.57], [4.05, 5.926, 18.524], [5.128, 9.252, 22.62], [6.673, 5.682, 18.956], [7.525, 1.571, 16.423], [7.981, 4.004, 20.617], [4.274, 2.321, 18.545], [6.568, 5.752, 21.098], [1.317, 2.255, 21.095], [1.736, 4.058, 17.0], [0.113, 5.487, 15.438], [8.127, 7.712, 14.411], [1.318, 9.254, 21.092], [0.048, 5.554, 17.399], [10.379, 2.252, 22.621], [3.482, 0.469, 18.574], [4.159, 9.026, 18.611], [2.687, 9.257, 22.567], [2.685, 5.758, 22.569], [3.981, 0.502, 22.197], [8.036, 4.031, 18.529], [1.741, 2.284, 18.938], [3.127, 4.021, 18.446], [7.086, 0.043, 13.958], [2.507, 7.83, 16.545], [0.275, 9.31, 16.025], [5.074, 0.402, 13.774], [2.732, 7.504, 20.61], [1.556, 9.246, 18.924], [5.126, 5.752, 22.62], [1.852, 0.2, 13.735], [7.936, 5.755, 22.574], [7.059, 2.241, 18.912], [5.667, 2.333, 16.822], [0.201, 4.005, 20.808], [6.737, 9.247, 19.001], [0.202, 7.504, 20.807], [10.38, 9.254, 22.62], [9.232, 7.504, 22.2], [8.054, 9.727, 16.464], [9.778, 3.61, 17.629], [5.599, 5.723, 17.242], [9.358, 7.228, 16.992], [2.319, 9.532, 15.475], [3.98, 4.001, 22.198], [7.982, 0.504, 20.616], [9.121, 5.748, 18.852], [7.938, 2.256, 22.575], [7.983, 7.503, 20.616], [0.693, 2.185, 17.232], [1.485, 5.901, 18.86], [6.569, 2.254, 21.1], [2.266, 0.518, 16.902], [5.4, 0.318, 17.552], [3.747, 6.485, 12.5], [2.731, 0.504, 20.611], [5.453, 0.504, 20.808], [9.234, 0.502, 22.199], [0.203, 0.504, 20.804], [1.317, 5.755, 21.094], [2.808, 7.553, 18.462], [5.128, 2.253, 22.625], [6.569, 9.253, 21.097], [7.844, 0.358, 18.224], [5.455, 7.503, 20.807], [9.231, 4.003, 22.202], [7.937, 9.256, 22.573], [8.002, 7.531, 18.489], [2.729, 4.004, 20.614], [10.379, 5.754, 22.622], [1.374, 4.294, 15.064], [9.163, 9.155, 18.829], [4.422, 4.092, 16.855], [0.109, 9.628, 17.859], [9.139, 8.452, 15.628], [9.401, 0.407, 14.281], [5.58, 9.131, 17.896], [5.862, 1.515, 11.852], [6.921, 4.218, 16.879], [7.042, 7.933, 13.047], [4.184, 9.679, 14.994], [6.186, 7.645, 17.218], [7.453, 2.334, 11.199], [2.889, 4.831, 14.38], [6.914, 6.388, 12.239], [0.741, 2.514, 15.204], [0.409, 1.388, 13.797], [5.003, 1.853, 15.038], [7.906, 0.421, 15.458]]}, "run_times": ["melt and quench of 2 cells with the learned potential PET-MAD, 64 runs (163 atoms): 2,956 to 6,486 s each on 4 vCPUs (AMD EPYC).", "r²SCAN relaxation, 128 runs (163 atoms): 114 to 1,093 s each on 16 vCPUs (AMD EPYC, Intel Xeon).", "HSE06 single point, 4 runs (163 atoms): 380 to 1,127 s each on 16 vCPUs (AMD EPYC, Intel Xeon)."]}